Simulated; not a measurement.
{"formula": "Na4Li5(BO3)3", "space_group": "C2/c", "property": "electric field gradients and quadrupole couplings", "method": {"name": "r²SCAN", "program": "dft", "known_error": "In our tests on 74 crystals, 83 quadrupole couplings of various elements lay typically 10% from the measured ones, and within 25% four times in five, though small ones can be far off."}, "notes": ["The gradients are for atoms at rest. Vzz is the tensor's principal value of largest size. A coupling is the size of eQVzz/h, for the isotope's tabulated quadrupole moment Q (Stone, IAEA, INDC(NDS)-0833, 2021). A site's number counts its element's sites in the structure's order.", "The remaining notes are on the crystal's structure and ground state.", "The gap in r²SCAN is typically 20 to 30% too narrow, by our tests."], "caution": "Some of these results are doubtful; see the notes after them.", "structure": {"cell": {"a": 12.366, "b": 7.299, "c": 9.73, "beta": 107.64}, "sites": [["Na", "8f", 0.1213, 0.2423, 0.0154], ["Na", "8f", 0.2217, 0.4448, 0.285], ["Li", "4e", 0, 0.2783, 0.25], ["Li", "8f", 0.0455, 0.0312, 0.6397], ["Li", "8f", 0.0929, 0.3899, 0.5116], ["B", "4e", 0, 0.6049, 0.25], ["B", "8f", 0.1676, 0.0844, 0.404], ["O", "4e", 0, 0.7929, 0.25], ["O", "8f", 0.0275, 0.4943, 0.6448], ["O", "8f", 0.088, 0.1205, 0.4765], ["O", "8f", 0.1455, 0.1463, 0.2632], ["O", "8f", 0.2365, 0.4853, 0.0291]], "relaxed_in": "r²SCAN", "starting_structure": "a measured one from the Crystallography Open Database"}, "values": {"sites": {"Na1": {"Vzz_1e21_V_per_m2": -0.61, "asymmetry": 0.5, "isotope": "23Na", "quadrupole_coupling_size_MHz": 1.54, "highest_NQR_line_MHz": 0.801}, "Na2": {"Vzz_1e21_V_per_m2": 1.45, "asymmetry": 0.46, "isotope": "23Na", "quadrupole_coupling_size_MHz": 3.64, "highest_NQR_line_MHz": 1.88}, "Li1": {"Vzz_1e21_V_per_m2": 0.2, "asymmetry": 0.76, "isotope": "7Li", "quadrupole_coupling_size_MHz": 0.198, "highest_NQR_line_MHz": 0.108}, "Li2": {"Vzz_1e21_V_per_m2": 0.131, "asymmetry": 0.77, "isotope": "7Li", "quadrupole_coupling_size_MHz": 0.126, "highest_NQR_line_MHz": 0.069}, "Li3": {"Vzz_1e21_V_per_m2": -0.1, "asymmetry": 0.92, "isotope": "7Li", "quadrupole_coupling_size_MHz": 0.097, "highest_NQR_line_MHz": 0.055}, "B1": {"Vzz_1e21_V_per_m2": 2.7, "asymmetry": 0.03, "Vzz_axis": "at 90° to its shortest bond (to O)", "isotope": "11B", "quadrupole_coupling_size_MHz": 2.65, "highest_NQR_line_MHz": 1.33}, "B2": {"Vzz_1e21_V_per_m2": 2.72, "asymmetry": 0.11, "Vzz_axis": "at 89° to its shortest bond (to O)", "isotope": "11B", "quadrupole_coupling_size_MHz": 2.67, "highest_NQR_line_MHz": 1.34}, "O1": {"Vzz_1e21_V_per_m2": -6.55, "asymmetry": 0.47, "isotope": "17O", "quadrupole_coupling_size_MHz": 4.05, "highest_NQR_line_MHz": 1.17}, "O2": {"Vzz_1e21_V_per_m2": -6.02, "asymmetry": 0.58, "isotope": "17O", "quadrupole_coupling_size_MHz": 3.72, "highest_NQR_line_MHz": 1.06}, "O3": {"Vzz_1e21_V_per_m2": -5.76, "asymmetry": 0.82, "isotope": "17O", "quadrupole_coupling_size_MHz": 3.57, "highest_NQR_line_MHz": 0.971}, "O4": {"Vzz_1e21_V_per_m2": -6.0, "asymmetry": 0.81, "isotope": "17O", "quadrupole_coupling_size_MHz": 3.71, "highest_NQR_line_MHz": 1.01}, "O5": {"Vzz_1e21_V_per_m2": -6.24, "asymmetry": 0.55, "isotope": "17O", "quadrupole_coupling_size_MHz": 3.86, "highest_NQR_line_MHz": 1.1}}}, "ground_state": {"method": "r²SCAN", "program": "dft", "energy_above_hull_meV_per_atom": 0, "magnetic_order": "none"}, "notes_on_the_results": {"notes": ["By Löwdin's projections, B1's p orbital along the axis of Vzz holds 0.61 electrons, and the two across it 0.66 each on average; B2's p orbital along the axis of Vzz holds 0.59 electrons, and the two across it 0.66 each on average. These counts move charge from anions to cations, so they compare only between sites with like neighbours, and to about 0.03 electron. In our tests an imbalance of under 0.2 electron followed the gradient poorly.", "Where the asymmetry is near 1, Vzz's sign and axis say little."]}, "run_times": {"this_property": ["r²SCAN single point with electric field gradients (42 atoms, 100 k-points): 13 s on 16 vCPUs (AMD EPYC).", "r²SCAN single point (42 atoms, 100 k-points): 29 s on 16 vCPUs (AMD EPYC).", "Together these used 11 vCPU-minutes."]}}